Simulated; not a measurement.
{"formula": "MgCd2O3", "space_group": "Cc", "property": "infrared spectrum", "method": {"name": "r²SCAN, from the harmonic vibrations at Γ and the Born charges", "program": "dft", "known_error": "In our tests of r²SCAN on 200 measured infrared and Raman lines of 41 crystals, half of the frequencies were within 1.6% and nine in ten within 7%, soft ones worst, but no intensity was compared with a measurement."}, "notes": ["By symmetry, the optical modes are 16A′ + 17A″, seen in both Raman and infrared spectra.", "Only a few kinds of bond are examined in naming a mode's motion, so it may also stretch others.", "The lines are at their harmonic, transverse frequencies. Stability away from Γ wasn't calculated. Intensities are areas, averaged over directions and for a mole of the formula as it's written. A relative one has the largest as 100. Brackets give the direction of the field that is absorbed. Only the main shares of the kinetic energy are given.", "The remaining notes are on the crystal's structure and ground state.", "The gap of an oxide of Zn, Cd, In or tetravalent Sn in r²SCAN is often half the real one."], "caution": "The crystal's structure or ground state is in some doubt; see the notes after the results.", "values": {"infrared_active_lines": 33, "strongest_line_cm-1": 360, "its_intensity_km_per_mol": 573, "total_intensity_km_per_mol": 3098, "highest_polar_longitudinal_frequency_cm-1": 586, "lines": [{"frequency_cm-1": 59, "symmetry": "A″ (∥ b)", "relative_intensity": 0, "raman_active": true, "kinetic_energy": "Cd 87%"}, {"frequency_cm-1": 65, "symmetry": "A′ (⊥ b)", "relative_intensity": 0, "raman_active": true, "kinetic_energy": "Cd 85%"}, {"frequency_cm-1": 73, "symmetry": "A′ (⊥ b)", "relative_intensity": 0, "raman_active": true, "kinetic_energy": "Cd 89%"}, {"frequency_cm-1": 81, "symmetry": "A″ (∥ b)", "relative_intensity": 0, "raman_active": true, "kinetic_energy": "Cd 90%"}, {"frequency_cm-1": 106, "symmetry": "A″ (∥ b)", "relative_intensity": 0, "raman_active": true, "kinetic_energy": "Cd 84%"}, {"frequency_cm-1": 108, "symmetry": "A′ (⊥ b)", "relative_intensity": 0, "raman_active": true, "kinetic_energy": "Cd 83%"}, {"frequency_cm-1": 124, "symmetry": "A′ (⊥ b)", "relative_intensity": 0, "raman_active": true, "kinetic_energy": "Cd 90%"}, {"frequency_cm-1": 132, "symmetry": "A″ (∥ b)", "relative_intensity": 0, "raman_active": true, "kinetic_energy": "Cd 90%"}, {"frequency_cm-1": 142, "symmetry": "A″ (∥ b)", "relative_intensity": 0, "raman_active": true, "kinetic_energy": "Cd 89%"}, {"frequency_cm-1": 191, "symmetry": "A′ (⊥ b)", "relative_intensity": 7, "raman_active": true, "kinetic_energy": "Mg 44%, Cd 28%, O 28%"}, {"frequency_cm-1": 242, "symmetry": "A″ (∥ b)", "relative_intensity": 14, "raman_active": true, "kinetic_energy": "Mg 42%, O 30%, Cd 28%"}, {"frequency_cm-1": 263, "symmetry": "A′ (⊥ b)", "relative_intensity": 27, "raman_active": true, "kinetic_energy": "Mg 38%, O 33%, Cd 29%"}, {"frequency_cm-1": 271, "symmetry": "A″ (∥ b)", "relative_intensity": 0, "raman_active": true, "kinetic_energy": "Mg 51%, O 28%, Cd 21%"}, {"frequency_cm-1": 293, "symmetry": "A′ (⊥ b)", "relative_intensity": 2, "raman_active": true, "kinetic_energy": "Mg 53%, O 31%, Cd 16%"}, {"frequency_cm-1": 341, "symmetry": "A″ (∥ b)", "relative_intensity": 6, "raman_active": true, "kinetic_energy": "Mg 48%, O 39%"}, {"frequency_cm-1": 360, "symmetry": "A′ (⊥ b)", "relative_intensity": 100, "raman_active": true, "kinetic_energy": "O 88%"}, {"frequency_cm-1": 374, "symmetry": "A″ (∥ b)", "relative_intensity": 30, "raman_active": true, "kinetic_energy": "O 89%"}, {"frequency_cm-1": 377, "symmetry": "A′ (⊥ b)", "relative_intensity": 41, "raman_active": true, "kinetic_energy": "O 88%"}, {"frequency_cm-1": 399, "symmetry": "A′ (⊥ b)", "relative_intensity": 27, "raman_active": true, "kinetic_energy": "O 85%"}, {"frequency_cm-1": 400, "symmetry": "A″ (∥ b)", "relative_intensity": 38, "raman_active": true, "kinetic_energy": "O 77%, Mg 17%"}, {"frequency_cm-1": 411, "symmetry": "A″ (∥ b)", "relative_intensity": 40, "raman_active": true, "kinetic_energy": "O 89%"}, {"frequency_cm-1": 417, "symmetry": "A′ (⊥ b)", "relative_intensity": 33, "raman_active": true, "kinetic_energy": "O 84%"}, {"frequency_cm-1": 448, "symmetry": "A″ (∥ b)", "relative_intensity": 0, "raman_active": true, "kinetic_energy": "O 95%"}, {"frequency_cm-1": 450, "symmetry": "A′ (⊥ b)", "relative_intensity": 1, "raman_active": true, "kinetic_energy": "O 98%"}, {"frequency_cm-1": 456, "symmetry": "A″ (∥ b)", "relative_intensity": 0, "raman_active": true, "kinetic_energy": "O 84%"}, {"frequency_cm-1": 463, "symmetry": "A′ (⊥ b)", "relative_intensity": 40, "raman_active": true, "kinetic_energy": "O 80%, Mg 19%"}, {"frequency_cm-1": 489, "symmetry": "A″ (∥ b)", "relative_intensity": 22, "raman_active": true, "kinetic_energy": "O 79%, Mg 21%", "motion": "stretches Mg–O"}, {"frequency_cm-1": 511, "symmetry": "A″ (∥ b)", "relative_intensity": 0, "raman_active": true, "kinetic_energy": "O 88%", "motion": "stretches Mg–O"}, {"frequency_cm-1": 517, "symmetry": "A′ (⊥ b)", "relative_intensity": 36, "raman_active": true, "kinetic_energy": "O 72%, Mg 27%", "motion": "stretches Mg–O"}, {"frequency_cm-1": 520, "symmetry": "A″ (∥ b)", "relative_intensity": 3, "raman_active": true, "kinetic_energy": "O 78%, Mg 22%", "motion": "stretches Mg–O"}, {"frequency_cm-1": 525, "symmetry": "A′ (⊥ b)", "relative_intensity": 3, "raman_active": true, "kinetic_energy": "O 76%, Mg 24%", "motion": "stretches Mg–O"}, {"frequency_cm-1": 529, "symmetry": "A″ (∥ b)", "relative_intensity": 27, "raman_active": true, "kinetic_energy": "O 68%, Mg 31%", "motion": "stretches Mg–O"}, {"frequency_cm-1": 530, "symmetry": "A′ (⊥ b)", "relative_intensity": 40, "raman_active": true, "kinetic_energy": "O 68%, Mg 32%", "motion": "stretches Mg–O"}]}, "structure": {"cell": {"a": 5.968, "b": 10.457, "c": 5.924, "beta": 108.53}, "sites": [["Mg", "4a", 0, 0.0795, 0], ["Cd", "4a", 0.0026, 0.2433, 0.4986], ["Cd", "4a", 0.4964, 0.0841, 0.4985], ["O", "4a", 0.1088, 0.0676, 0.3522], ["O", "4a", 0.1174, 0.2349, 0.8893], ["O", "4a", 0.1526, 0.4147, 0.3887]], "relaxed_in": "r²SCAN", "starting_structure": "a calculated one from the Alexandria database"}, "ground_state": {"method": "r²SCAN", "program": "dft", "energy_above_hull_meV_per_atom": 108, "magnetic_order": "none"}, "notes_on_the_results": {"notes": ["The Born charges, as means over directions and each element's atoms, are 1.84 for Mg, 2.23 for Cd and −2.10 for O.", "The remaining notes are on the crystal's structure and ground state.", "Another structure of this formula, one from Alexandria in space group Cmc2_1, lies 23 meV per atom below the crystal."]}, "run_times": {"this_property": ["r²SCAN DFPT Γ-point phonons, permittivity and Born charges with their ground state (12 atoms, 135 k-points, 525-point k-mesh for the density and further k-points of its own for the field's response): 4.7 min on 16 vCPUs (AMD EPYC)."]}}